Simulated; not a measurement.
{"material": "amorphous SiO₂/largely crystalline HfO₂ with an oxide layer of 50% Li and 50% Sr", "family": "dipole layers between amorphous silica and largely crystalline hafnia", "design": {"dopant": "Sr", "codopant": "Li", "share": 50}, "added_cations_1e14_per_cm2": {"Li": 3.63, "Sr": 3.63}, "method": "Learned potentials made this structure. NEP89 quenched the two films, and PET-MAD relaxed them, and then, with every mass set to 25 u, melted the middle of the stack at 5000 K, held it at 3200 K for 4.5 ps, cooled it to 1400 K in 9 ps and then to 100 K, and relaxed it. r²SCAN at 500 eV (PAW, Γ point, dipole correction) then relaxed it for up to 12 steps, towards 0.12 eV/Å. Atoms tagged 0 stayed where the potentials put them, and those tagged 2 moved as one body. The undoped stacks' and crystalline oxides' values were calculated beforehand in the DFT code, with the same PAW files. A threshold shift is the vacuum step of a blank, which is the same stack with a layer of HfO₂, less this stack's.", "check_against_measurements": "This method missed its check: for six elements, differences between mean shifts were 0.32 V off, where 0.25 was allowed and predicting no change gives 0.44. That supports a large change's direction, and not its size. The other quantities are unchecked. No measured shift was compared for Li. Measured with Sr alone, in other stacks: the most negative of five caps of unknown dose (Kirsch et al., Applied Physics Letters, 2008), whose shifts were 0.25 to 0.6 V in size (Sivasubramani et al., VLSI Symposium 2007).", "limits": "There is no silicon channel, gate metal or fixed charge, and the layer was put at the interface by hand. The potentials have no explicit long-range electrostatics. PET-MAD's energies favour large dipoles more than r²SCAN's do, so it probably exaggerates differences between layers. The slab's free faces can set its gap. The melt's height is fixed by an assumed volume for each oxide, which the added thickness mostly repeats.", "note": "This is one small glass. Its step scatters from glass to glass by 0.6 to 1.2 V, depending on the layer, so only the mean of many is a prediction. A state's shares are as the DFT code divides it among the atoms, and another division would give other shares.", "zero_of_the_shifts": "The blank only adds HfO₂ to HfO₂, which should shift nothing, yet its vacuum step lies 0.26 ± 0.05 V from that of the stack with no layer, for an unknown cause. So the zero of these shifts is unsure by about that much, and those from the blank were mostly more negative than the measured ones.", "threshold_shift_of_all_cells_V": {"mean": -0.884, "standard_error": 0.082, "cells": 128, "mean_from_the_stack_with_no_layer": -0.619}, "r2SCAN": {"vacuum_step_hafnia_less_silica_eV": 0.138, "slab_gap_eV": 3.964, "highest_filled_state_shares": {"O": 0.95, "Si": 0.0, "Hf": 0.05, "Li": 0.0, "Sr": 0.0}, "lowest_empty_state_shares": {"O": 0.69, "Si": 0.24, "Hf": 0.01, "Li": 0.02, "Sr": 0.04}, "threshold_shift_V": -1.814, "largest_force_left_eV_per_angstrom": 0.548, "dopants": {"Li": {"effective_coordination_number": 3.11, "oxygen_bond_angstrom": 1.921, "share_of_its_oxygens_on_Si": 0.6, "share_of_its_oxygens_on_Hf": 0.5}, "Sr": {"effective_coordination_number": 4.99, "oxygen_bond_angstrom": 2.552, "share_of_its_oxygens_on_Si": 0.62, "share_of_its_oxygens_on_Hf": 0.56}}, "Si_O_Si_bridges": 41, "oxygens_on_one_Si": 14, "O_O_bonds": 0}, "structure_from_the_learned_potentials": {"cell_angstrom": [10.5, 10.5, 28.0], "elements": "O O O O Si O O Si Si Si O O Si O O O O Si Si O O O O O Si Si O Si O O O O O Si Si Si O Si Si Si Si O O O O O O Si O O O O O O O O O O Si Si Si O O Si O O Si O O O Si O O O Hf O O Hf O O O Hf O O Hf O Hf Hf O O O O Hf Hf Hf O O O Hf Hf O O O O O O O Hf Hf Hf Hf O O Hf Hf O O O O Hf O O Hf Hf O Hf O Hf O O O Hf O O O O O O Hf O O O O O O O O Li O Sr Li O Sr Sr Sr O Li Li", "tags": "01001011111001110110111010011010100000000111001001101010000100000110111021211212122221222112111221122222221111111222111112112112121212122222121111111111111111", "positions_angstrom": [[6.782, 2.084, 7.317], [7.722, 6.189, 12.31], [2.41, 1.189, 8.114], [6.141, 0.869, 5.077], [0.122, 3.054, 15.673], [6.708, 7.78, 6.346], [4.773, 0.959, 14.09], [10.487, 0.017, 11.304], [9.538, 6.37, 8.89], [6.052, 1.306, 13.137], [10.008, 1.904, 14.749], [4.824, 8.987, 5.198], [7.979, 6.825, 6.764], [4.462, 5.751, 14.936], [4.481, 6.05, 9.949], [2.957, 3.639, 14.152], [10.348, 5.186, 7.999], [2.446, 0.426, 9.562], [8.94, 5.413, 11.623], [9.706, 1.882, 7.719], [1.318, 0.74, 10.68], [1.187, 6.032, 16.525], [8.679, 5.569, 9.991], [5.014, 4.557, 7.514], [4.888, 2.072, 10.363], [10.426, 5.354, 6.384], [1.465, 5.712, 5.932], [0.684, 7.395, 11.146], [2.231, 9.371, 9.106], [2.702, 5.34, 8.209], [0.029, 7.342, 9.683], [10.083, 3.88, 5.827], [10.023, 0.515, 12.721], [9.359, 0.531, 8.554], [7.016, 2.098, 5.704], [4.957, 0.007, 5.805], [5.346, 5.989, 5.255], [6.513, 0.741, 8.174], [1.21, 9.049, 7.837], [5.143, 7.518, 5.865], [9.977, 2.309, 6.173], [3.822, 5.365, 12.406], [0.305, 8.909, 11.58], [1.931, 6.155, 14.038], [9.336, 6.486, 5.888], [7.905, 10.429, 8.192], [3.774, 0.9, 10.336], [2.366, 6.455, 7.082], [0.948, 1.643, 5.838], [5.445, 2.316, 11.893], [6.131, 1.33, 9.619], [7.331, 5.355, 6.953], [10.412, 6.187, 11.944], [8.602, 1.874, 5.364], [4.31, 3.468, 9.709], [1.222, 7.476, 7.628], [6.362, 3.542, 5.304], [3.753, 7.246, 6.728], [2.174, 0.802, 6.518], [3.811, 6.654, 11.356], [5.979, 4.816, 6.234], [10.334, 9.829, 8.113], [5.356, 10.391, 7.403], [4.13, 4.898, 8.83], [1.809, 9.721, 6.49], [4.668, 7.824, 12.001], [3.27, 5.214, 13.972], [3.577, 0.885, 5.698], [9.364, 0.47, 10.182], [2.256, 7.073, 11.123], [0.63, 5.955, 15.049], [8.545, 7.534, 8.083], [7.559, 5.748, 21.096], [7.346, 4.9, 15.192], [2.307, 6.867, 21.393], [2.676, 9.748, 19.042], [0.837, 8.503, 17.611], [9.309, 1.615, 21.394], [9.167, 1.803, 19.272], [7.557, 8.274, 20.904], [4.079, 4.356, 17.925], [4.057, 4.283, 22.493], [4.049, 3.027, 20.91], [5.808, 8.24, 22.856], [2.307, 1.618, 21.394], [6.869, 3.825, 17.642], [5.809, 6.866, 21.388], [4.057, 9.532, 22.491], [2.31, 5.433, 22.923], [7.186, 2.218, 13.924], [0.639, 0.58, 17.833], [0.554, 8.273, 20.907], [7.419, 0.593, 18.606], [2.347, 10.162, 17.039], [4.078, 2.6, 18.742], [5.811, 5.432, 22.917], [0.556, 3.024, 20.912], [3.738, 1.276, 17.2], [3.567, 2.077, 15.319], [5.808, 1.616, 21.393], [9.308, 2.988, 22.865], [2.305, 8.24, 22.862], [5.808, 0.18, 22.919], [2.309, 0.182, 22.921], [4.057, 0.501, 21.101], [7.557, 3.024, 20.909], [5.725, 7.048, 19.305], [7.544, 2.953, 15.989], [5.48, 4.986, 16.675], [0.414, 2.639, 18.533], [7.519, 7.906, 18.489], [6.156, 9.478, 18.508], [0.2, 4.392, 14.709], [0.557, 9.529, 22.492], [7.558, 9.528, 22.49], [9.308, 0.178, 22.921], [3.73, 8.676, 16.826], [8.376, 8.355, 16.676], [8.807, 9.64, 18.968], [0.746, 6.444, 18.381], [9.359, 6.973, 19.178], [7.558, 0.499, 21.103], [4.117, 8.307, 18.792], [7.91, 6.941, 15.353], [9.307, 8.237, 22.859], [0.286, 9.588, 19.099], [2.504, 6.948, 19.234], [7.559, 4.282, 22.489], [5.823, 1.689, 19.286], [9.307, 5.431, 22.919], [0.414, 4.554, 18.692], [0.558, 4.28, 22.496], [2.25, 2.1, 19.313], [5.807, 2.991, 22.861], [2.367, 0.362, 15.109], [0.558, 0.497, 21.101], [0.56, 5.746, 21.103], [2.306, 2.991, 22.866], [9.31, 6.865, 21.39], [4.049, 8.276, 20.907], [9.474, 3.242, 16.834], [4.057, 5.75, 21.102], [7.525, 1.04, 16.692], [9.861, 6.875, 14.744], [6.573, 6.672, 16.961], [6.758, 10.48, 12.655], [5.326, 3.14, 15.666], [9.078, 2.226, 12.994], [6.972, 8.196, 14.223], [8.492, 10.232, 14.794], [7.814, 3.878, 19.256], [9.146, 3.925, 12.132], [4.607, 8.771, 14.452], [6.247, 4.475, 13.091], [6.972, 8.377, 11.677], [1.492, 2.78, 16.489], [0.858, 0.796, 14.023], [0.372, 4.314, 12.823]]}, "structure_after_r2SCAN": {"cell_angstrom": [10.5, 10.5, 28.0], "elements": "O O O O Si O O Si Si Si O O Si O O O O Si Si O O O O O Si Si O Si O O O O O Si Si Si O Si Si Si Si O O O O O O Si O O O O O O O O O O Si Si Si O O Si O O Si O O O Si O O O Hf O O Hf O O O Hf O O Hf O Hf Hf O O O O Hf Hf Hf O O O Hf Hf O O O O O O O Hf Hf Hf Hf O O Hf Hf O O O O Hf O O Hf Hf O Hf O Hf O O O Hf O O O O O O Hf O O O O O O O O Li O Sr Li O Sr Sr Sr O Li Li", "tags": "01001011111001110110111010011010100000000111001001101010000100000110111021211212122221222112111221122222221111111222111112112112121212122222121111111111111111", "positions_angstrom": [[6.782, 2.084, 7.317], [7.676, 6.598, 12.099], [2.41, 1.189, 8.114], [6.141, 0.869, 5.077], [0.093, 3.694, 15.47], [6.708, 7.78, 6.346], [4.605, 1.477, 14.105], [10.444, 0.104, 11.332], [9.553, 6.395, 8.885], [5.927, 1.685, 13.199], [10.29, 2.73, 14.241], [4.824, 8.987, 5.198], [7.979, 6.825, 6.764], [4.31, 6.387, 14.95], [4.481, 6.082, 9.908], [2.765, 4.264, 14.156], [10.348, 5.186, 7.999], [2.423, 0.452, 9.578], [8.862, 5.671, 11.588], [9.706, 1.882, 7.719], [1.277, 0.802, 10.67], [1.13, 6.8, 16.435], [8.706, 5.569, 9.954], [5.014, 4.557, 7.514], [4.86, 2.117, 10.347], [10.426, 5.354, 6.384], [1.465, 5.712, 5.932], [0.669, 7.5, 11.127], [2.22, 9.398, 9.109], [2.702, 5.34, 8.209], [-0.002, 7.417, 9.666], [10.083, 3.88, 5.827], [9.925, 0.654, 12.718], [9.359, 0.531, 8.554], [7.016, 2.098, 5.704], [4.957, 0.007, 5.805], [5.346, 5.989, 5.255], [6.513, 0.741, 8.174], [1.21, 9.049, 7.837], [5.143, 7.518, 5.865], [9.977, 2.309, 6.173], [3.867, 5.806, 12.438], [0.284, 9.012, 11.569], [1.888, 6.853, 13.939], [9.336, 6.486, 5.888], [7.905, 10.429, 8.192], [3.742, 0.942, 10.363], [2.366, 6.455, 7.082], [0.948, 1.643, 5.838], [5.412, 2.53, 11.824], [6.093, 1.319, 9.617], [7.331, 5.355, 6.953], [10.382, 6.314, 11.934], [8.602, 1.874, 5.364], [4.256, 3.465, 9.652], [1.222, 7.476, 7.628], [6.362, 3.542, 5.304], [3.753, 7.246, 6.728], [2.174, 0.802, 6.518], [3.82, 6.908, 11.209], [5.979, 4.816, 6.234], [10.334, 9.829, 8.113], [5.356, 10.391, 7.403], [4.13, 4.898, 8.83], [1.809, 9.721, 6.49], [4.644, 8.185, 11.64], [3.168, 5.809, 13.949], [3.577, 0.885, 5.698], [9.333, 0.514, 10.177], [2.231, 7.186, 10.986], [0.573, 6.685, 14.951], [8.545, 7.534, 8.083], [7.315, 6.491, 21.017], [7.23, 5.418, 15.109], [2.063, 7.61, 21.314], [2.421, 10.428, 18.96], [0.58, 9.176, 17.512], [9.065, 2.359, 21.315], [8.901, 2.561, 19.153], [7.312, 9.018, 20.825], [3.92, 4.992, 17.857], [3.813, 5.027, 22.414], [3.805, 3.77, 20.831], [5.563, 8.983, 22.777], [2.062, 2.362, 21.315], [6.713, 4.333, 17.56], [5.565, 7.609, 21.309], [3.812, 10.276, 22.412], [2.066, 6.176, 22.844], [7.078, 2.631, 13.901], [0.388, 1.24, 17.738], [0.31, 9.017, 20.828], [7.166, 1.266, 18.549], [2.107, 10.799, 16.963], [3.834, 3.252, 18.684], [5.566, 6.175, 22.837], [0.311, 3.768, 20.833], [3.528, 1.918, 17.148], [3.381, 2.674, 15.274], [5.564, 2.359, 21.314], [9.064, 3.732, 22.785], [2.061, 8.984, 22.783], [5.563, 0.923, 22.84], [2.064, 0.925, 22.841], [3.813, 1.244, 21.022], [7.313, 3.767, 20.83], [5.48, 7.75, 19.218], [7.334, 3.464, 15.91], [5.336, 5.558, 16.621], [0.181, 3.304, 18.386], [7.303, 8.566, 18.434], [5.924, 10.142, 18.418], [0.077, 5.145, 14.709], [0.313, 10.272, 22.412], [7.314, 10.272, 22.41], [9.064, 0.922, 22.842], [3.514, 9.329, 16.76], [8.164, 8.956, 16.609], [8.562, 10.343, 18.895], [0.53, 7.113, 18.274], [9.171, 7.737, 19.106], [7.314, 1.242, 21.023], [3.902, 9.014, 18.728], [7.825, 7.41, 15.351], [9.062, 8.98, 22.78], [0.037, 10.244, 19.019], [2.25, 7.632, 19.162], [7.315, 5.025, 22.41], [5.574, 2.366, 19.217], [9.062, 6.174, 22.839], [-0.092, 5.238, 18.412], [0.314, 5.024, 22.417], [1.985, 2.82, 19.229], [5.562, 3.735, 22.782], [2.19, 0.968, 15.04], [0.314, 1.241, 21.022], [0.315, 6.489, 21.024], [2.062, 3.734, 22.787], [9.065, 7.608, 21.31], [3.805, 9.019, 20.828], [9.328, 3.584, 16.502], [3.812, 6.493, 21.022], [7.318, 1.565, 16.612], [9.77, 7.587, 14.674], [6.527, 7.15, 16.982], [6.606, 10.797, 12.874], [5.16, 3.742, 15.545], [8.944, 2.51, 12.89], [6.794, 8.479, 14.167], [8.391, 10.634, 14.841], [7.763, 4.402, 19.122], [8.847, 4.223, 12.22], [4.477, 9.212, 14.466], [6.233, 4.886, 12.977], [6.927, 8.798, 11.682], [1.374, 3.437, 16.424], [0.818, 1.276, 13.836], [0.084, 4.382, 12.989]]}, "run_times": ["melt and quench of 2 cells with the learned potential PET-MAD, 64 runs (158 atoms): 2,682 to 5,552 s each on 4 vCPUs (AMD EPYC, Intel Xeon).", "r²SCAN relaxation, 128 runs (158 atoms): 75 to 1,528 s each on 16 vCPUs (AMD EPYC, Intel Xeon).", "HSE06 single point, 4 runs (158 atoms): 374 to 922 s each on 16 vCPUs (AMD EPYC, Intel Xeon)."]}